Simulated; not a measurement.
{"formula": "La2YCoSn", "space_group": "P4/mmm", "property": "magnetic ground state among collinear orders", "method": {"name": "r²SCAN", "program": "dft", "known_error": "On metals of V to Ni other than oxides and halides in our tests, it told rightly whether a magnet has a net moment or is an antiferromagnet in 82 of 96, made strong magnets' net moments 14% too large on average, and gave moments to 13 of 22 that have no magnetic order. Its competing phases and elements may have used any of our builds. Put on one zero, their energies agreed within 0.13 meV per atom in nine of ten, but about one magnetic run in fifty ended in another state."}, "notes": ["The values leave out spin–orbit coupling.", "r²SCAN puts the magnetic metals Cr, Fe and Co too low in energy beside many of their compounds, so one that has been made can seem unstable, most of all where that element is among its competing phases."], "structure": {"cell": {"a": 5.077, "c": 5.486}, "sites": [["La", "2e", 0, 0.5, 0.5], ["Y", "1a", 0, 0, 0], ["Co", "1b", 0, 0, 0.5], ["Sn", "1c", 0.5, 0.5, 0]], "relaxed_in": "r²SCAN", "starting_structure": "a calculated one from the Alexandria database"}, "values": {"magnetic_order": "none", "kind_of_order_is_decided_in_this_method": true, "net_moment_μB_per_formula_unit": 0.0}, "ground_state": {"method": "r²SCAN", "program": "dft", "energy_above_hull_meV_per_atom": 58}, "notes_on_the_results": {"notes": ["No lower state came from starting with parallel spins."]}}